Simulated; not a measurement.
{"formula": "MnRhAu2", "space_group": "P4/mmm", "property": "Bader charges", "method": {"name": "r²SCAN, with Bader's analysis of the density", "program": "our DFT code", "known_error": "In our tests on over 100 crystals, our DFT code's and VASP's mean charges of an element differed by 0.01 e in the median, and by about 0.3 e at most, in perchlorates, where our DFT code's match a calculation with all the electrons."}, "notes": ["A Bader charge is not an oxidation state: in a salt it's usually smaller, and in an alloy it also counts how the atoms share the space.", "Our own script averages the atoms' charges, and gives any maximum of the density on a bond between two like atoms of a non-metal or metalloid to those atoms.", "Electrons between the atoms, as in an electride, count as an atom's unless the density has a maximum there.", "The values leave out spin–orbit coupling.", "The remaining notes are on the crystal's structure and ground state.", "r²SCAN can give a metal moments that are too large, or that the real one lacks, and can choose the wrong order."], "structure": {"cell": {"a": 3.961, "c": 4.024}, "sites": [["Mn", "1a", 0, 0, 0], ["Rh", "1c", 0.5, 0.5, 0], ["Au", "2e", 0, 0.5, 0.5]], "relaxed_in": "r²SCAN", "starting_structure": "a calculated one from the Alexandria database"}, "values": {"mean_charges_e": {"Mn": 1.03, "Rh": -0.19, "Au": -0.42}, "mean_basin_volumes_Å3": {"Mn": 10.7, "Rh": 16.2, "Au": 18.1}}, "ground_state": {"method": "r²SCAN", "program": "our DFT code", "energy_above_hull_meV_per_atom": 13, "magnetic_order": "antiferromagnetic"}, "run_times": {"this_property": ["Our DFT code, r²SCAN single point with Bader charges (8 atoms, 648 k-points, spin-polarised): 35 s on 4 vCPUs (AMD EPYC)."]}}